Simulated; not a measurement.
{"material": "amorphous SiO₂/largely crystalline HfO₂ with an oxide layer of 75% Ge and 25% B", "family": "dipole layers between amorphous silica and largely crystalline hafnia", "design": {"dopant": "Ge", "codopant": "B", "share": 25}, "added_cations_1e14_per_cm2": {"B": 1.81, "Ge": 5.44}, "method": "Learned potentials made this structure. NEP89 quenched the two films, and PET-MAD relaxed them, and then, with every mass set to 25 u, melted the middle of the stack at 5000 K, held it at 3200 K for 4.5 ps, cooled it to 1400 K in 9 ps and then to 100 K, and relaxed it. r²SCAN at 500 eV (PAW, Γ point, dipole correction) then relaxed it for up to 12 steps, towards 0.12 eV/Å. Atoms tagged 0 stayed where the potentials put them, and those tagged 2 moved as one body. The undoped stacks' and crystalline oxides' values were calculated beforehand in the DFT code, with the same PAW files. A threshold shift is the vacuum step of a blank, which is the same stack with a layer of HfO₂, less this stack's.", "check_against_measurements": "This method missed its check: for six elements, differences between mean shifts were 0.32 V off, where 0.25 was allowed and predicting no change gives 0.44. That supports a large change's direction, and not its size. The other quantities are unchecked. No measured shift was compared for B. No measured shift was compared for Ge.", "limits": "There is no silicon channel, gate metal or fixed charge, and the layer was put at the interface by hand. The potentials have no explicit long-range electrostatics. PET-MAD's energies favour large dipoles more than r²SCAN's do, so it probably exaggerates differences between layers. The slab's free faces can set its gap. The melt's height is fixed by an assumed volume for each oxide, which the added thickness mostly repeats.", "note": "This is one small glass. Its step scatters from glass to glass by 0.6 to 1.2 V, depending on the layer, so only the mean of many is a prediction. A state's shares are as the DFT code divides it among the atoms, and another division would give other shares.", "zero_of_the_shifts": "The blank only adds HfO₂ to HfO₂, which should shift nothing, yet its vacuum step lies 0.26 ± 0.05 V from that of the stack with no layer, for an unknown cause. So the zero of these shifts is unsure by about that much, and those from the blank were mostly more negative than the measured ones. This layer's mean shift is negative from the blank and positive from the stack with no layer, so the calculation doesn't show which way it moves a threshold.", "threshold_shift_of_all_cells_V": {"mean": -0.161, "standard_error": 0.087, "cells": 124, "mean_from_the_stack_with_no_layer": 0.099}, "r2SCAN": {"vacuum_step_hafnia_less_silica_eV": -1.735, "slab_gap_eV": 3.348, "highest_filled_state_shares": {"O": 0.95, "Si": 0.0, "Hf": 0.0, "B": 0.0, "Ge": 0.05}, "lowest_empty_state_shares": {"O": 0.47, "Si": 0.02, "Hf": 0.4, "B": 0.0, "Ge": 0.11}, "threshold_shift_V": 0.439, "largest_force_left_eV_per_angstrom": 0.09, "dopants": {"B": {"effective_coordination_number": 2.99, "oxygen_bond_angstrom": 1.371, "share_of_its_oxygens_on_Si": 0.17, "share_of_its_oxygens_on_Hf": 0.67}, "Ge": {"effective_coordination_number": 3.89, "oxygen_bond_angstrom": 1.758, "share_of_its_oxygens_on_Si": 0.45, "share_of_its_oxygens_on_Hf": 0.35}}, "Si_O_Si_bridges": 42, "oxygens_on_one_Si": 12, "O_O_bonds": 0}, "structure_from_the_learned_potentials": {"cell_angstrom": [10.5, 10.5, 29.0], "elements": "O O Si O O O O Si O O O Si O O O Si O Si Si O O O O O O O Si O Si Si O O O Si O O Si O Si O Si O O O O Si O O Si O Si O O O O Si O O Si O O Si Si O O Si Si O Si Si O O O O Hf O O O O O O O O O Hf Hf O Hf Hf O O Hf O Hf O O O Hf O Hf Hf O O O O O O Hf Hf O O O Hf Hf O O Hf O Hf O O Hf O O O Hf O O O O Hf Hf O Hf O O O Hf O O O O Hf Hf O O O B O O O O O Ge O O O Ge B Ge O Ge Ge O O O Ge", "tags": "10001001100001100100101100100110101011111001100111110011100001001111001122121112221222121112211211212121222122111212121122221221111222112111212111111111111111111111111", "positions_angstrom": [[6.34, 9.096, 9.904], [10.329, 9.98, 5.482], [3.38, 1.358, 6.185], [6.757, 5.049, 8.379], [0.966, 9.128, 9.771], [6.169, 8.656, 5.681], [4.841, 9.188, 7.864], [2.722, 6.69, 16.113], [10.236, 8.332, 16.405], [3.032, 5.545, 5.256], [8.821, 7.913, 5.558], [7.364, 7.682, 6.225], [7.902, 3.769, 6.41], [8.512, 7.503, 10.162], [3.154, 2.452, 10.566], [0.332, 0.782, 6.3], [10.494, 8.426, 7.59], [4.098, 2.132, 9.246], [10.331, 9.633, 8.679], [9.469, 2.91, 8.406], [9.218, 3.609, 10.946], [4.723, 3.605, 9.006], [5.163, 6.12, 10.11], [5.15, 0.923, 9.565], [10.488, 4.592, 6.702], [1.016, 7.548, 5.291], [10.302, 3.303, 9.721], [3.54, 8.05, 5.919], [9.413, 3.357, 6.845], [4.142, 6.327, 11.372], [1.357, 6.67, 13.191], [0.295, 0.471, 7.903], [0.408, 1.952, 10.432], [10.304, 8.426, 5.96], [3.882, 4.783, 11.804], [1.853, 0.997, 5.864], [2.29, 8.681, 10.635], [3.429, 2.559, 13.186], [5.052, 7.153, 14.292], [6.452, 3.702, 16.075], [0.646, 5.306, 12.638], [9.912, 2.078, 5.978], [6.963, 6.157, 5.921], [6.508, 3.946, 10.822], [0.854, 4.447, 9.181], [3.625, 4.202, 6.023], [1.872, 6.428, 7.422], [4.83, 7.059, 12.67], [7.721, 8.564, 9.244], [5.004, 8.731, 14.777], [5.762, 4.696, 9.593], [6.371, 6.503, 14.951], [3.558, 1.579, 7.792], [3.666, 2.724, 5.333], [1.522, 4.07, 12.079], [4.982, 9.81, 9.364], [1.799, 9.034, 12.138], [4.324, 0.111, 5.718], [2.386, 6.914, 5.938], [5.187, 4.408, 6.39], [7.48, 7.823, 7.824], [0.765, 8.202, 13.069], [4.714, 9.126, 6.262], [2.556, 3.998, 7.246], [7.883, 6.073, 12.173], [9.094, 6.969, 11.546], [3.006, 3.42, 11.888], [10.311, 5.902, 11.356], [6.7, 4.818, 6.767], [1.29, 4.928, 7.658], [9.729, 8.11, 12.497], [8.781, 9.784, 9.057], [6.331, 5.768, 23.679], [1.081, 8.522, 21.919], [2.976, 3.461, 17.95], [1.073, 5.794, 21.727], [7.935, 4.188, 18.133], [4.328, 9.842, 17.583], [9.769, 1.624, 18.805], [4.585, 8.524, 21.907], [4.584, 0.548, 21.722], [6.331, 0.518, 23.675], [7.275, 1.492, 17.749], [2.829, 5.769, 23.673], [9.834, 9.642, 22.216], [8.079, 1.804, 23.312], [2.827, 4.858, 19.884], [8.08, 7.053, 23.309], [0.955, 0.751, 19.608], [2.06, 2.254, 19.188], [3.261, 0.465, 15.064], [4.581, 1.806, 23.305], [4.58, 3.272, 21.916], [4.771, 0.439, 19.544], [6.236, 4.616, 20.114], [9.831, 8.206, 23.744], [3.798, 6.355, 14.976], [7.982, 0.508, 19.554], [6.329, 8.209, 23.731], [4.664, 5.916, 19.419], [4.581, 7.058, 23.3], [8.573, 9.949, 17.878], [6.329, 2.959, 23.74], [6.352, 1.828, 20.035], [1.077, 3.269, 21.916], [9.828, 5.764, 23.679], [8.087, 8.518, 21.918], [10.022, 8.629, 18.328], [9.826, 4.388, 22.209], [9.828, 2.957, 23.736], [9.462, 6.798, 18.942], [9.819, 4.562, 20.158], [8.072, 5.542, 19.568], [2.827, 4.39, 22.209], [9.778, 9.844, 20.132], [2.834, 8.208, 23.73], [2.842, 8.539, 18.462], [9.834, 0.516, 23.688], [9.102, 1.322, 16.87], [7.988, 2.063, 15.215], [2.828, 2.958, 23.736], [2.834, 9.641, 22.205], [8.086, 0.543, 21.731], [4.582, 5.793, 21.723], [4.287, 7.793, 19.54], [1.079, 1.805, 23.308], [2.835, 0.517, 23.673], [9.07, 5.694, 16.209], [6.61, 6.45, 18.276], [6.376, 9.789, 19.991], [6.233, 3.08, 18.474], [6.331, 4.39, 22.21], [8.077, 3.265, 21.916], [1.078, 7.055, 23.308], [1.17, 9.918, 18.156], [8.555, 0.365, 11.573], [8.078, 5.793, 21.727], [0.9, 5.656, 19.56], [10.119, 0.122, 15.742], [2.921, 10.066, 20.02], [1.076, 0.546, 21.727], [0.719, 9.057, 14.398], [6.337, 9.641, 22.205], [7.149, 5.555, 16.524], [2.664, 8.376, 16.245], [10.3, 1.999, 13.276], [7.81, 3.548, 13.321], [10.499, 9.33, 15.523], [0.969, 4.519, 17.83], [10.198, 4.717, 13.834], [4.754, 4.462, 17.983], [1.351, 5.956, 15.717], [1.26, 7.58, 19.242], [0.096, 4.876, 16.29], [3.045, 3.093, 15.995], [5.612, 1.858, 14.851], [4.452, 1.984, 18.277], [3.96, 9.611, 15.856], [6.669, 2.571, 15.335], [3.85, 2.106, 14.81], [2.844, 7.122, 10.756], [9.763, 1.45, 11.703], [7.851, 4.37, 11.805], [3.609, 9.488, 10.17], [3.16, 6.449, 17.66], [10.13, 3.172, 15.866], [9.322, 3.123, 14.193]]}, "structure_after_r2SCAN": {"cell_angstrom": [10.5, 10.5, 29.0], "elements": "O O Si O O O O Si O O O Si O O O Si O Si Si O O O O O O O Si O Si Si O O O Si O O Si O Si O Si O O O O Si O O Si O Si O O O O Si O O Si O O Si Si O O Si Si O Si Si O O O O Hf O O O O O O O O O Hf Hf O Hf Hf O O Hf O Hf O O O Hf O Hf Hf O O O O O O Hf Hf O O O Hf Hf O O Hf O Hf O O Hf O O O Hf O O O O Hf Hf O Hf O O O Hf O O O O Hf Hf O O O B O O O O O Ge O O O Ge B Ge O Ge Ge O O O Ge", "tags": "10001001100001100100101100100110101011111001100111110011100001001111001122121112221222121112211211212121222122111212121122221221111222112111212111111111111111111111111", "positions_angstrom": [[6.34, 9.093, 9.904], [10.329, 9.98, 5.482], [3.38, 1.358, 6.185], [6.757, 5.049, 8.379], [0.959, 9.142, 9.772], [6.169, 8.656, 5.681], [4.841, 9.188, 7.864], [2.606, 6.606, 16.016], [10.072, 8.222, 16.301], [3.032, 5.545, 5.256], [8.821, 7.913, 5.558], [7.364, 7.682, 6.225], [7.902, 3.769, 6.41], [8.488, 7.472, 10.133], [3.106, 2.434, 10.51], [0.332, 0.782, 6.3], [10.494, 8.426, 7.59], [4.098, 2.129, 9.232], [10.331, 9.633, 8.679], [9.469, 2.91, 8.406], [9.17, 3.577, 10.932], [4.723, 3.605, 9.006], [5.11, 6.125, 10.061], [5.145, 0.919, 9.565], [10.488, 4.592, 6.702], [1.016, 7.548, 5.291], [10.295, 3.3, 9.719], [3.54, 8.05, 5.919], [9.413, 3.357, 6.845], [4.066, 6.305, 11.304], [1.313, 6.628, 13.138], [0.295, 0.471, 7.903], [0.365, 1.925, 10.416], [10.304, 8.426, 5.96], [3.807, 4.763, 11.732], [1.853, 0.997, 5.864], [2.282, 8.674, 10.614], [3.36, 2.53, 13.116], [4.95, 7.108, 14.218], [6.296, 3.631, 15.949], [0.59, 5.262, 12.616], [9.912, 2.078, 5.978], [6.963, 6.157, 5.921], [6.462, 3.978, 10.825], [0.852, 4.443, 9.182], [3.625, 4.202, 6.023], [1.872, 6.428, 7.422], [4.728, 7.047, 12.603], [7.715, 8.565, 9.239], [4.893, 8.672, 14.735], [5.742, 4.709, 9.575], [6.273, 6.444, 14.841], [3.558, 1.579, 7.792], [3.666, 2.724, 5.333], [1.454, 4.031, 12.03], [4.984, 9.806, 9.365], [1.813, 8.998, 12.129], [4.324, 0.111, 5.718], [2.386, 6.914, 5.938], [5.187, 4.408, 6.39], [7.48, 7.823, 7.824], [0.748, 8.171, 13.023], [4.714, 9.126, 6.262], [2.556, 3.998, 7.246], [7.848, 6.085, 12.176], [9.058, 6.958, 11.523], [2.941, 3.397, 11.825], [10.24, 5.851, 11.343], [6.7, 4.818, 6.767], [1.29, 4.928, 7.658], [9.724, 8.11, 12.428], [8.784, 9.777, 9.059], [6.113, 5.689, 23.569], [0.863, 8.443, 21.808], [2.782, 3.378, 17.856], [0.855, 5.715, 21.617], [7.738, 4.095, 18.034], [4.149, 9.775, 17.505], [9.564, 1.515, 18.7], [4.367, 8.445, 21.796], [4.365, 0.47, 21.612], [6.113, 0.439, 23.564], [7.074, 1.388, 17.649], [2.61, 5.69, 23.563], [9.616, 9.563, 22.106], [7.861, 1.726, 23.201], [2.62, 4.765, 19.771], [7.862, 6.975, 23.198], [0.753, 0.649, 19.502], [1.841, 2.152, 19.066], [3.104, 0.386, 14.979], [4.363, 1.728, 23.195], [4.362, 3.194, 21.806], [4.562, 0.348, 19.438], [6.031, 4.532, 20.007], [9.613, 8.128, 23.633], [3.708, 6.29, 14.904], [7.771, 0.41, 19.438], [6.111, 8.13, 23.62], [4.462, 5.833, 19.298], [4.363, 6.98, 23.19], [8.354, 9.836, 17.763], [6.111, 2.88, 23.63], [6.158, 1.737, 19.931], [0.859, 3.191, 21.805], [9.61, 5.686, 23.569], [7.869, 8.44, 21.808], [9.825, 8.534, 18.214], [9.608, 4.31, 22.098], [9.609, 2.878, 23.626], [9.265, 6.712, 18.858], [9.603, 4.469, 20.047], [7.867, 5.453, 19.46], [2.609, 4.311, 22.098], [9.567, 9.744, 20.015], [2.616, 8.129, 23.62], [2.649, 8.445, 18.358], [9.616, 0.437, 23.578], [8.903, 1.198, 16.774], [7.831, 1.973, 15.123], [2.61, 2.879, 23.626], [2.616, 9.562, 22.095], [7.868, 0.464, 21.62], [4.364, 5.715, 21.613], [4.097, 7.713, 19.436], [0.861, 1.726, 23.198], [2.617, 0.438, 23.562], [8.926, 5.603, 16.118], [6.425, 6.359, 18.158], [6.166, 9.7, 19.89], [6.034, 2.989, 18.374], [6.113, 4.311, 22.1], [7.859, 3.186, 21.806], [0.86, 6.977, 23.197], [0.97, 9.823, 18.047], [8.406, 0.392, 11.5], [7.86, 5.714, 21.617], [0.683, 5.564, 19.45], [9.933, 0.011, 15.646], [2.707, 9.972, 19.917], [0.858, 0.468, 21.617], [0.674, 8.995, 14.368], [6.119, 9.563, 22.095], [7.005, 5.472, 16.413], [2.532, 8.287, 16.159], [10.188, 1.925, 13.219], [7.741, 3.558, 13.297], [10.363, 9.235, 15.44], [0.798, 4.466, 17.71], [10.163, 4.638, 13.82], [4.564, 4.364, 17.872], [1.244, 5.874, 15.612], [1.068, 7.479, 19.114], [-0.036, 4.803, 16.139], [2.875, 3.008, 15.904], [5.455, 1.753, 14.797], [4.248, 1.906, 18.197], [3.809, 9.538, 15.776], [6.52, 2.481, 15.239], [3.702, 2.025, 14.736], [2.774, 7.096, 10.682], [9.646, 1.438, 11.623], [7.818, 4.385, 11.784], [3.613, 9.465, 10.167], [3.008, 6.355, 17.57], [9.984, 3.08, 15.802], [9.219, 3.036, 14.141]]}, "run_times": ["melt and quench of 2 cells with the learned potential PET-MAD, 64 runs (167 atoms): 2,628 to 5,734 s each on 4 vCPUs (AMD EPYC, Intel Xeon).", "r²SCAN relaxation, 127 runs (167 atoms): 89 to 947 s each on 16 vCPUs (AMD EPYC, Intel Xeon).", "HSE06 single point, 4 runs (167 atoms): 550 to 1,149 s each on 16 vCPUs (AMD EPYC, Intel Xeon)."]}